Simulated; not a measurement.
{"formula": "CaLaSb4", "space_group": "Cmmm", "property": "optical response and colour of a metal", "method": {"name": "r²SCAN+rVV10", "program": "dft", "known_error": "In our tests on 21 metals, its reflectance near 633 nm missed the measured one by 4 percentage points in the median, but by 19 to 28 in copper, TiN and AuAl₂, and in an earlier test by 38 in VN."}, "notes": ["The spectrum is that of independent particles, without local fields or spin–orbit coupling. The free electrons' damping isn't calculated, but taken as 0.1 eV. The transitions between bands are smeared by 0.1 eV, and their lifetimes, which would smooth peaks and dips, are left out.", "r²SCAN+rVV10 misplaces the f levels of La, so the transitions from or to them are unreliable.", "The lowest plasmon is taken as the first energy at which ε₁ rises through zero with an ε₂ under 2, or under 5 if that zero is sharp. The strongest peak of energy loss can lie far higher. Over 8 eV ε₁ often grazes zero, so the plasmon can be many eV wide, and another zero could have counted. Its energy hasn't been tested against measurement."], "structure": {"cell": {"a": 6.339, "b": 9.657, "c": 6.412}, "sites": [["Ca", "2a", 0, 0, 0], ["La", "2c", 0.5, 0, 0.5], ["Sb", "8m", 0.25, 0.25, 0.239]], "relaxed_in": "r²SCAN+rVV10", "starting_structure": "a calculated one from the Alexandria database"}, "values": {"unscreened_plasma_energy_of_free_electrons_eV": 5.65, "least_unscreened_plasma_energy_over_polarisations_eV": 1.4, "polarisation_of_plasmon_and_onset": "along a", "lowest_plasmon_eV": 12.57, "interband_onset_eV": null, "reflectance_percent": {"450 nm": 48, "550 nm": 58, "633 nm": 61, "650 nm": 62}, "permittivity_at_633_nm": {"ε1": -3.2, "ε2": 8.6}, "interband_ε2": {"0.5 eV": 15, "0.75 eV": 30, "1 eV": 27, "1.25 eV": 12, "1.5 eV": 8.8, "2 eV": 8.2, "3 eV": 8.8, "5 eV": 6.2}, "plasmonic_quality_−ε1/ε2_at_633_nm": 0.37, "colour_CIELAB": {"L*": 80, "a*": 0, "b*": 8, "C*": 8}, "sunlight_absorbed_by_an_opaque_piece_percent": 39, "daylight_through_a_10_nm_film_percent": 34, "width_of_hyperbolic_range_eV": 2.02, "absorption_of_a_small_sphere_in_water_um2_per_um3": {"400 to 700 nm": 21, "700 to 1350 nm": 2.3}, "mean_interband_ε2_from_800_to_2500_nm": 20}, "ground_state": {"method": "r²SCAN+rVV10", "program": "dft", "energy_above_hull_meV_per_atom": 107, "magnetic_order": "none"}, "notes_on_the_results": {"notes": ["A reflectance is a flat surface's at normal incidence, and the colour is that of its mirror reflection in daylight. They and ε are means over polarisations. The film is free-standing, and the sunlight is AM1.5G. The sphere is far smaller than the wavelength, and a value for a range is a mean over photon energy.", "The crystal is so anisotropic that the film is calculated from the whole tensor of ε, and not from its mean. The film's value is the daylight that passes through flat grains which are much wider than the wavelength, averaged over all their orientations, for unpolarised light that falls face on. A single crystal 10 nm thick would pass 28 to 40%, depending on its orientation. A film whose grains are far smaller than its thickness would pass 35%, by Bruggeman's effective medium. We haven't tested either model of the grains against a measured film, and grains of a size between them can give a value outside both.", "The free electrons' plasma energy is 5.65 eV (7.6 along a, 1.4 along b and 6.0 along c). The plasmon is given for light polarised along a, where the crystal conducts best. With the transitions between bands, the lowest plasmon lies at 12.57 eV, where that polarisation's ε₁ rises through zero and ε₂, with the free electrons' part, is 0.49.", "Up to 8 eV, the mean ε₂ of the transitions between bands has a local peak of 38 at 0.9 eV. For light polarised along a, the ε₂ of the transitions between bands is already over 1 at 0.3 eV, the lowest energy that is looked at, so no onset is given. A clear window, in which it stays under 1 just above the plasmon, is looked for only where the plasmon lies under 5 eV.", "At 633 nm, by axis, ε is −13 + 8.6i along a, 15 + 6.9i along b and −11 + 10i along c. Depending on the polarisation, it reflects 76% along a, 37% along b and 70% along c, a contrast of 39 points.", "The absorption of a small sphere of it in water has no strong, clear peak between 0.5 and 5 eV, but rises to 74 μm² per μm³ by 5 eV. The sphere's plasmon needs ε₁ near −3.5 and a small ε₂.", "From 0.45 eV to 2.47 eV the crystal is hyperbolic: ε₁ is negative for one polarisation and positive for another, and in both larger in size than ε₂. The loss matters least at 0.72 eV, where ε is −111 + 32i along a, 8.3 + 2.1i along b and 3.9 + 72i along c. Its lower end is set by the positive ε₁, and just beyond it ε is 3.2 + 3.5i along b. Its upper end is set by the positive ε₁, and just beyond it ε is 12 + 12i along b."]}, "run_times": {"this_property": ["r²SCAN+rVV10 single point with independent-particle optics (6 atoms, 300 k-points, 150-point k-mesh for the optics, 113 bands, k·p interpolation between the k-points): 1.8 min on 4 vCPUs (AMD EPYC)."]}}